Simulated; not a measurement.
{"formula": "Ba3SrNb2O9", "space_group": "P-3m1", "property": "shifts of the vibrations at Γ with pressure", "method": {"name": "harmonic modes at Γ, from force constants by perturbation theory in r²SCAN, in cells with 2% less and more volume, with the shape and atoms relaxed", "program": "The DFT code, with our own scripts for the modes and their slopes", "known_error": "In our tests on 14 insulators without moments, half of 62 measured slopes, all under 10 cm⁻¹ per GPa, were met within 0.4, and nine in ten within 1.1."}, "notes": ["A Grüneisen parameter is −d ln ν/d ln V, and a slope is that times the frequency over the bulk modulus, both at zero pressure and 0 K.", "A line whose frequency is imaginary or zero is given no shift.", "Under 50 cm⁻¹ neither a Grüneisen parameter nor a slope counts as a value, since a small error in the forces can change them much.", "In our tests, two codes' Grüneisen parameters differed by up to 0.15 for lines above 170 cm⁻¹, and mostly by up to 0.4 for those from 90 to 150, and none under 90 was compared. For a line near 90 cm⁻¹ that pressure softens fast, they were −5.9 and −4.4.", "Polar modes are taken at their transverse frequencies.", "A negative frequency is an imaginary one.", "The remaining notes are on the crystal's structure and ground state.", "A real form can lie above another if it is made at high pressure or temperature. DFT can also misrank two forms, as r²SCAN puts rutile above anatase, and hcp Co above bcc.", "In a wide-gap oxide of Ti, V, Nb, Ta, Mo or W, the gap in r²SCAN is typically 0 to 15% below the measured edge of absorption, by our tests."], "caution": "Some of these results are doubtful; see the notes after them.", "structure": {"cell": {"a": 5.958, "c": 7.643}, "sites": [["Ba", "1a", 0, 0, 0], ["Ba", "2d", "1/3", "2/3", 0.2972], ["Sr", "1b", 0, 0, 0.5], ["Nb", "2d", "1/3", "2/3", 0.8322], ["O", "3e", 0.5, 0, 0], ["O", "6i", 0.1771, 0.8229, 0.7023]], "relaxed_in": "r²SCAN", "starting_structure": "a calculated one from the Materials Project"}, "values": {"highest_mode_slope_cm-1_per_GPa": null, "highest_mode_gruneisen_parameter": null, "least_gruneisen_parameter_of_modes_from_50_cm-1": null, "modes": [{"frequency_cm-1": -88, "symmetry": "A1u", "allowed_in": "neither Raman nor infrared", "gruneisen_parameter": null, "slope_cm-1_per_GPa": null, "kinetic_energy_and_motion": "O 100%"}, {"frequency_cm-1": -64, "symmetry": "Eu", "allowed_in": "infrared", "gruneisen_parameter": null, "slope_cm-1_per_GPa": null, "kinetic_energy_and_motion": "O 87%"}, {"frequency_cm-1": 43, "symmetry": "A2g", "allowed_in": "neither Raman nor infrared", "gruneisen_parameter": null, "slope_cm-1_per_GPa": null, "kinetic_energy_and_motion": "O 100%"}, {"frequency_cm-1": 71, "symmetry": "Eg", "allowed_in": "Raman", "gruneisen_parameter": null, "slope_cm-1_per_GPa": null, "kinetic_energy_and_motion": "Ba 86%"}, {"frequency_cm-1": 76, "symmetry": "A1g", "allowed_in": "Raman", "gruneisen_parameter": null, "slope_cm-1_per_GPa": null, "kinetic_energy_and_motion": "Ba 96%"}, {"frequency_cm-1": 89, "symmetry": "A2u", "allowed_in": "infrared", "gruneisen_parameter": null, "slope_cm-1_per_GPa": null, "kinetic_energy_and_motion": "Ba 92%"}, {"frequency_cm-1": 91, "symmetry": "Eu", "allowed_in": "infrared", "gruneisen_parameter": null, "slope_cm-1_per_GPa": null, "kinetic_energy_and_motion": "Ba 67%, O 32%"}, {"frequency_cm-1": 95, "symmetry": "Eg", "allowed_in": "Raman", "gruneisen_parameter": null, "slope_cm-1_per_GPa": null, "kinetic_energy_and_motion": "O 76%"}, {"frequency_cm-1": 103, "symmetry": "Eu", "allowed_in": "infrared", "gruneisen_parameter": null, "slope_cm-1_per_GPa": null, "kinetic_energy_and_motion": "O 52%, Ba 45%"}, {"frequency_cm-1": 110, "symmetry": "A2u", "allowed_in": "infrared", "gruneisen_parameter": null, "slope_cm-1_per_GPa": null, "kinetic_energy_and_motion": "Ba 54%, Nb 25%, O 17%"}, {"frequency_cm-1": 124, "symmetry": "Eu", "allowed_in": "infrared", "gruneisen_parameter": null, "slope_cm-1_per_GPa": null, "kinetic_energy_and_motion": "O 31%, Sr 26%, Ba 23%"}, {"frequency_cm-1": 196, "symmetry": "Eu", "allowed_in": "infrared", "gruneisen_parameter": null, "slope_cm-1_per_GPa": null, "kinetic_energy_and_motion": "O 60%, Sr 37%"}, {"frequency_cm-1": 208, "symmetry": "A2u", "allowed_in": "infrared", "gruneisen_parameter": null, "slope_cm-1_per_GPa": null, "kinetic_energy_and_motion": "Sr 75%, O 24%"}, {"frequency_cm-1": 220, "symmetry": "Eu", "allowed_in": "infrared", "gruneisen_parameter": null, "slope_cm-1_per_GPa": null, "kinetic_energy_and_motion": "Nb 42%, O 32%, Sr 23%"}, {"frequency_cm-1": 223, "symmetry": "A1u", "allowed_in": "neither Raman nor infrared", "gruneisen_parameter": null, "slope_cm-1_per_GPa": null, "kinetic_energy_and_motion": "O 100%"}, {"frequency_cm-1": 237, "symmetry": "A1g", "allowed_in": "Raman", "gruneisen_parameter": null, "slope_cm-1_per_GPa": null, "kinetic_energy_and_motion": "Nb 75%, O 24%"}, {"frequency_cm-1": 265, "symmetry": "Eg", "allowed_in": "Raman", "gruneisen_parameter": null, "slope_cm-1_per_GPa": null, "kinetic_energy_and_motion": "O 57%, Nb 43%"}, {"frequency_cm-1": 292, "symmetry": "A2u", "allowed_in": "infrared", "gruneisen_parameter": null, "slope_cm-1_per_GPa": null, "kinetic_energy_and_motion": "O 49%, Nb 42%"}, {"frequency_cm-1": 327, "symmetry": "Eg", "allowed_in": "Raman", "gruneisen_parameter": null, "slope_cm-1_per_GPa": null, "kinetic_energy_and_motion": "O 68%, Nb 29%"}, {"frequency_cm-1": 380, "symmetry": "Eu", "allowed_in": "infrared", "gruneisen_parameter": null, "slope_cm-1_per_GPa": null, "kinetic_energy_and_motion": "O 99%"}, {"frequency_cm-1": 384, "symmetry": "A1g", "allowed_in": "Raman", "gruneisen_parameter": null, "slope_cm-1_per_GPa": null, "kinetic_energy_and_motion": "O 81%, Nb 17%"}, {"frequency_cm-1": 402, "symmetry": "A2u", "allowed_in": "infrared", "gruneisen_parameter": null, "slope_cm-1_per_GPa": null, "kinetic_energy_and_motion": "O 96%"}, {"frequency_cm-1": 465, "symmetry": "Eu", "allowed_in": "infrared", "gruneisen_parameter": null, "slope_cm-1_per_GPa": null, "kinetic_energy_and_motion": "O 98%; stretches Nb–O"}, {"frequency_cm-1": 529, "symmetry": "A2u", "allowed_in": "infrared", "gruneisen_parameter": null, "slope_cm-1_per_GPa": null, "kinetic_energy_and_motion": "O 93%; stretches Nb–O"}, {"frequency_cm-1": 628, "symmetry": "Eu", "allowed_in": "infrared", "gruneisen_parameter": null, "slope_cm-1_per_GPa": null, "kinetic_energy_and_motion": "O 92%; stretches Nb–O"}, {"frequency_cm-1": 639, "symmetry": "Eg", "allowed_in": "Raman", "gruneisen_parameter": null, "slope_cm-1_per_GPa": null, "kinetic_energy_and_motion": "O 91%; stretches Nb–O"}, {"frequency_cm-1": 803, "symmetry": "A2u", "allowed_in": "infrared", "gruneisen_parameter": null, "slope_cm-1_per_GPa": null, "kinetic_energy_and_motion": "O 99%; stretches Nb–O"}, {"frequency_cm-1": 830, "symmetry": "A1g", "allowed_in": "Raman", "gruneisen_parameter": null, "slope_cm-1_per_GPa": null, "kinetic_energy_and_motion": "O 94%; stretches Nb–O"}], "bulk_modulus_GPa": 93, "percent_change_of_axes_for_1_percent_of_volume": {"a": 0.18, "c": 0.63}}, "ground_state": {"method": "r²SCAN", "program": "dft", "energy_above_hull_meV_per_atom": 8, "magnetic_order": "none"}, "notes_on_the_results": {"notes": ["The line at 43 cm⁻¹ would turn imaginary within the range of volume, so its slope holds only close to the relaxed crystal.", "An imaginary frequency means that in r²SCAN the crystal would distort along that vibration. Moving the atoms along the vibration at 88i cm⁻¹ would lower the space group to P321.", "No shift counts as a value, since the structure is unstable as calculated.", "Its harmonic spectrum, by frozen waves, has a mode of 103i cm⁻¹ at A, so the crystal may distort at 0 K, and all of this is for the undistorted structure.", "The remaining notes are on the crystal's structure and ground state.", "The crystal lies 8 meV per atom above another structure of this formula, a measured one (COD 2020161) in space group P6_3/m."]}, "run_times": {"this_property": ["r²SCAN relaxation in a fixed cell, 5 runs (15 atoms, 240 k-points): from 9 s (1 step) to 17 s (6 steps) on 16 vCPUs (AMD EPYC), summing to 67 s.", "r²SCAN DFPT Γ-point phonons with their ground state, 3 runs (15 atoms, 36 k-points): 20 to 25 s each on 16 vCPUs (AMD EPYC), summing to 65 s.", "Together these used 35 vCPU-minutes."]}}